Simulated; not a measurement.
{"reaction": "AlMeCl2(thf) → AlMeCl2 + THF", "what": "Loss of thf from dichloro(methyl)(tetrahydrofuran)aluminium as a neutral molecule, in the gas", "ligands": {"Me": "methyl", "thf": "tetrahydrofuran"}, "about": "Each species is calculated as one uncharged molecule in vacuum, in its lowest form found, whatever its form in a real solid, liquid or vapour. Molecules are chosen to fill series, and some have never been made.", "series": ["Loss of L from AlMeCl2L as a neutral molecule, in the gas"], "method": {"program": "The DFT code, in Gaussian basis sets, with all electrons and scalar relativity (X2C).", "structures": "Shapes, conformers and spins were searched with the learned potential OrbMol-v2. The lowest few of each spin were then relaxed in PBE0-D3(BJ), which also gave the harmonic vibrations. That used x2c-TZVPPall on C and H, and the energies' basis on other atoms.", "energies": "Single points on those structures, each with a search for lower electronic states, in x2c-TZVPPall (quadruple zeta from K on) with added diffuse functions, and with no counterpoise correction. Open shells are unrestricted, and so is a singlet where that lowers it. Each species has the spin that is lowest in ωB97M-V, which is the main method. ωB97M(2) is a double hybrid.", "CCSD(T)": "On restricted Hartree–Fock orbitals, in x2c-TZVPPall, plus MP2's change on going to x2c-QZVPPall with added diffuse functions. Hf to Hg instead have cc-pwCVTZ-PP and cc-pwCVQZ-PP, with core potentials. The valence is correlated, with any shells just under it, and the rest is frozen. It isn't extrapolated to a complete basis.", "thermal_terms": "An ideal gas at 1 bar, of rigid rotors with PBE0-D3(BJ)'s unscaled harmonic vibrations. The entropy of modes under about 100 cm⁻¹ is damped by Grimme's formula. Only one conformer counts, so entropies and free energies of floppy molecules are rough. All the methods share these terms, and the spin–orbit shift.", "charges_and_bond_orders": "Intrinsic charges and spin populations come from the DFT code's own form of intrinsic atomic orbitals, and bond orders are Wiberg–Mayer indices in similar orbitals.", "spin_orbit_coupling": "Only degenerate radicals' first-order lowering is counted, from their PBE0 orbitals, or for a free atom from the DFT code's built-in PBE atom."}, "check_against_measurements": "On 25 measured binding enthalpies of neutral ligands (mostly CO on transition metals, and amines and ethers on group 13), ωB97M-V is off by a mean of 13 kJ/mol (12%), and misses the marks that were set beforehand. Its changes between like molecules are 52% off, and 23 of the 27 clear ones have the right sign. The other methods' mean errors are PBE0-D3(BJ) 14% (a miss), r²SCAN-D4 17% (a miss), ωB97M(2) 27% (a miss), CCSD(T) 9.9% on 18. CCSD(T)'s leaves out 2 cases with a free Cu atom or opposed spins, withheld by a rule made after this check showed that such values can be far off.", "check_of_the_search": "Of 139 random reactions that were searched again, with 2.5 times the effort and other random starts, 0 of 263 species and 2 of 32 saddles came out over 4 kJ/mol lower. The largest fall in a barrier was 41 kJ/mol (13%). The reaction enthalpies moved by a mean of 0.1 kJ/mol (0.04%). That leaves out 1 whose repeat hadn't ended.", "products_less_reactants": {"enthalpy_at_298_K_kJ_per_mol": {"ωB97M-V": 133.5, "PBE0-D3(BJ)": 128.0, "r²SCAN-D4": 132.0, "ωB97M(2)": 132.7, "CCSD(T)": 134.3}, "agreement": "The 5 values agree on its sign. They span 6 kJ/mol, or 5% of ωB97M-V's.", "its_parts_kJ_per_mol": {"ωB97M-V electronic energy": 141.2, "spin–orbit shift": 0.0, "PBE0-D3(BJ) zero-point energy": -8.1, "heating to 298 K": 0.4}, "PBE0-D3(BJ)_entropy_at_298_K_J_per_mol_K": 181, "ωB97M-V_Gibbs_energy_at_1_bar_kJ_per_mol": {"298 K": 80, "500 K": 42, "700 K": 6}, "D3(BJ)_dispersion's_part_of_PBE0's_value_kJ_per_mol": 19.1}, "the_broken_bond_in_PBE0-D3(BJ)": {"ligand": "thf", "distances_Å": {"Al–O": 1.919}, "bond_order": 0.37, "relaxed_force_constant_N_per_m": 134, "ligand's_intrinsic_charge_e": 0.24, "ligand's_Bader_charge_e": 0.01, "electronic_energy_to_part_the_unrelaxed_fragments_kJ_per_mol": 170, "their_relaxation_afterwards_kJ_per_mol": {"the rest": -29, "the ligand": -6}}, "ceilings_on_the_rate": {"method": "A rough ceiling, as no path was searched: the equilibrium constant, times the rate at which the two products would rejoin if every collision of hard spheres 5 Å across did so, and at most kT/h. A barrier to rejoining, a change of spin or the need to line up makes the real rate lower, perhaps by powers of ten. It's the forward rate alone, in the high-pressure limit, so a small molecule at a reactor's pressure can be far slower, and a surface far faster. The rates aren't checked against measurements, and an error of 10 kJ/mol changes one 8-fold at 300 °C. The methods share their entropies, whose error can be tenfold too, and isn't in the spread.", "200 °C": {"log10_of_the_rate_per_s": {"ωB97M-V": 4.6, "PBE0-D3(BJ)": 5.2, "r²SCAN-D4": 4.7, "ωB97M(2)": 4.7, "CCSD(T)": 4.5}, "spread_across_methods_in_powers_of_ten": 0.7, "in_ωB97M-V": {"set_by": "the products' parting", "ΔH_kJ_per_mol": 131, "log10_of_the_prefactor_of_exp(−ΔH/RT)_per_s": 19.0}}, "300 °C": {"log10_of_the_rate_per_s": {"ωB97M-V": 7.1, "PBE0-D3(BJ)": 7.6, "r²SCAN-D4": 7.2, "ωB97M(2)": 7.2, "CCSD(T)": 7.0}, "spread_across_methods_in_powers_of_ten": 0.6, "in_ωB97M-V": {"set_by": "the products' parting", "ΔH_kJ_per_mol": 129, "log10_of_the_prefactor_of_exp(−ΔH/RT)_per_s": 18.9}}, "400 °C": {"log10_of_the_rate_per_s": {"ωB97M-V": 8.9, "PBE0-D3(BJ)": 9.3, "r²SCAN-D4": 9.0, "ωB97M(2)": 8.9, "CCSD(T)": 8.8}, "spread_across_methods_in_powers_of_ten": 0.5, "in_ωB97M-V": {"set_by": "the products' parting", "ΔH_kJ_per_mol": 128, "log10_of_the_prefactor_of_exp(−ΔH/RT)_per_s": 18.8}}}, "species": [{"species": "AlMeCl2(thf)", "name": "dichloro(methyl)(tetrahydrofuran)aluminium", "formula": "C5H11AlCl2O", "spin": "singlet", "starts_relaxed": {"by the learned potential": 40, "by DFT, until clearly higher": 3}, "in_PBE0-D3(BJ)": {"bonds_to_the_centre": [{"ligand": "Me", "count": 1, "distances_Å": {"Al–C": 1.941}, "bond_order": 0.79, "relaxed_force_constant_N_per_m": 240, "ligand's_intrinsic_charge_e": -0.4}, {"ligand": "Cl", "count": 1, "distances_Å": {"Al–Cl": 2.13}, "bond_order": 0.84, "relaxed_force_constant_N_per_m": 217, "ligand's_intrinsic_charge_e": -0.43}, {"ligand": "Cl", "count": 1, "distances_Å": {"Al–Cl": 2.146}, "bond_order": 0.81, "relaxed_force_constant_N_per_m": 200, "ligand's_intrinsic_charge_e": -0.44}, {"ligand": "thf", "count": 1, "distances_Å": {"Al–O": 1.919}, "bond_order": 0.37, "relaxed_force_constant_N_per_m": 134, "ligand's_intrinsic_charge_e": 0.24}], "angles_degrees": {"C–Al–Cl": [117, 119], "C–Al–O": [106], "Cl–Al–Cl": [113], "Cl–Al–O": [99, 100]}, "centre's_charge_e": {"intrinsic": 1.03, "Bader": 2.41}, "dipole_moment_D": 6.74, "highest_filled_level_eV": -7.84, "orbital_gap_eV": 7.29, "zero_point_energy_kJ_per_mol": 417.1, "entropy_at_298_K_J_per_mol_K": 459, "strongest_harmonic_infrared_bands_[cm⁻¹,km/mol]": [[510, 108], [680, 75], [696, 118], [894, 90], [1052, 79]], "atoms_Å": "Al 0.000 0.000 0.000; C -1.442 0.453 -1.218; H -1.413 -0.126 -2.144; H -2.408 0.251 -0.748; H -1.429 1.515 -1.480; Cl 0.178 1.095 1.818; Cl 0.439 -2.087 0.242; C 3.271 -0.539 -2.164; C 3.944 0.405 -1.175; C 2.868 0.601 -0.133; O 1.618 0.531 -0.884; C 1.862 0.003 -2.218; H 3.743 -0.544 -3.146; H 3.262 -1.559 -1.774; H 4.852 -0.009 -0.739; H 4.194 1.353 -1.655; H 2.854 -0.202 0.605; H 2.882 1.562 0.374; H 1.754 0.834 -2.917; H 1.106 -0.753 -2.423"}}, {"species": "AlMeCl2", "name": "dichloro(methyl)aluminium", "formula": "CH3AlCl2", "spin": "singlet", "starts_relaxed": {"by the learned potential": 24, "by DFT, until clearly higher": 3}, "in_PBE0-D3(BJ)": {"bonds_to_the_centre": [{"ligand": "Me", "count": 1, "distances_Å": {"Al–C": 1.927}, "bond_order": 0.84, "relaxed_force_constant_N_per_m": 249, "ligand's_intrinsic_charge_e": -0.35}, {"ligand": "Cl", "count": 2, "distances_Å": {"Al–Cl": 2.09}, "bond_order": 0.95, "relaxed_force_constant_N_per_m": 259, "ligand's_intrinsic_charge_e": -0.37}], "angles_degrees": {"C–Al–Cl": [121, 122], "Cl–Al–Cl": [116]}, "centre's_charge_e": {"intrinsic": 1.09, "Bader": 2.35}, "dipole_moment_D": 2.06, "highest_filled_level_eV": -8.89, "orbital_gap_eV": 7.95, "zero_point_energy_kJ_per_mol": 101.7, "entropy_at_298_K_J_per_mol_K": 343, "strongest_harmonic_infrared_bands_[cm⁻¹,km/mol]": [[421, 20], [569, 106], [664, 36], [701, 89], [720, 125]], "atoms_Å": "Al 0.000 0.000 0.000; C -1.059 0.596 1.495; H -0.999 -0.094 2.337; H -2.108 0.681 1.201; H -0.736 1.586 1.824; Cl 0.456 1.287 -1.582; Cl 0.739 -1.949 -0.143"}}, {"species": "THF", "name": "tetrahydrofuran", "formula": "C4H8O", "smiles": "C1CCOC1", "spin": "singlet"}], "run_times": ["search over shapes, conformers and spins, with the learned potential OrbMol-v2, 3 runs (7 to 20 atoms): 16 to 180 s each on 4 vCPUs (AMD EPYC).", "PBE0-D3(BJ) relaxations and vibrations, in the DFT code (20 atoms): 252 s on 8 vCPUs (AMD EPYC).", "single points in four functionals, with PBE0's charges and bond orders, in the DFT code (20 atoms): 91 s on 8 vCPUs (AMD EPYC).", "PBE0-D3(BJ) relaxations and vibrations, in the DFT code, 2 runs (7 to 13 atoms): 22 to 74 s each on 4 vCPUs (AMD EPYC).", "single points in four functionals, with PBE0's charges and bond orders, in the DFT code, 2 runs (7 to 13 atoms): 30 to 46 s each on 4 vCPUs (AMD EPYC).", "CCSD(T) in a triple-zeta basis, and MP2 in a quadruple-zeta one, in the DFT code (20 atoms): 268 s on 32 vCPUs (AMD EPYC).", "CCSD(T) in a triple-zeta basis, and MP2 in a quadruple-zeta one, in the DFT code (7 atoms): 20 s on 8 vCPUs (AMD EPYC).", "CCSD(T) in a triple-zeta basis, and MP2 in a quadruple-zeta one, in the DFT code (13 atoms): 18 s on 16 vCPUs (AMD EPYC).", "PBE0-D3(BJ) single points of the two unrelaxed fragments, in the DFT code (7 atoms): 10 s on 4 vCPUs (AMD EPYC)."]}